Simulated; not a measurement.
{"material": "amorphous SiO₂/largely crystalline HfO₂ with an oxide layer of Pm, at 10.9×10¹⁴ cations/cm²", "family": "thinner and thicker dipole layers between amorphous silica and largely crystalline hafnia", "design": {"dopant": "Pm", "codopant": null, "share": 50, "cations": 12}, "added_cations_1e14_per_cm2": {"Pm": 10.88}, "method": "Learned potentials made this structure. NEP89 quenched the two films, and PET-MAD relaxed them, and then, with every mass set to 25 u, melted the middle of the stack at 5000 K, held it at 3200 K for 4.5 ps, cooled it to 1400 K in 9 ps and then to 100 K, and relaxed it. r²SCAN in our DFT code at 500 eV (PAW, Γ point, dipole correction) then relaxed it for up to 12 steps, towards 0.12 eV/Å. Atoms tagged 0 stayed where the potentials put them, and those tagged 2 moved as one body. The undoped stacks' and crystalline oxides' values were calculated beforehand in our DFT code, with the same PAW files. A threshold shift is the vacuum step of a blank, which is the same stack with a layer of HfO₂, less this stack's. The learned potential is poor for open 4f shells, so it melted La in place of Pm, and only the DFT relaxation tells the two apart. There Pm is trivalent, with its 4f electrons held in the core, so their levels are left out of the gap. The blank's layer has as many cations as this one. What HSE06 adds to the blank is taken from a blank with eight. No cell was tested for whether bonds still join the silica to the hafnia.", "check_against_measurements": "At this dose the method failed its check. With La, Al and Y, mean shifts from the blank were 0.37 V off, where predicting no shift gives 0.29, though the three came out in the measured order. From the stack with no layer, which wasn't the check's zero, they were 0.20 V off. The measured values were interpolated or scaled from other doses, and the other elements and quantities are unchecked at this one. No measured shift was compared for Pm.", "limits": "There is no silicon channel, gate metal or fixed charge, and the layer was put at the interface by hand. The potentials have no explicit long-range electrostatics. PET-MAD's energies favour large dipoles more than r²SCAN's do, so it probably exaggerates differences between layers. The slab's free faces can set its gap. The melt's height is fixed by an assumed volume for each oxide, which the added thickness mostly repeats.", "note": "This is one small glass. Its step scatters from glass to glass by 0.6 to 1.2 V, depending on the layer, so only the mean of many is a prediction. A state's shares are as our DFT code divides it among the atoms, and another division would give other shares.", "caution": "Some of these results are doubtful; see the notes after them.", "zero_of_the_shifts": "The blank only adds HfO₂ to HfO₂, which should shift nothing, yet its vacuum step lies 0.41 ± 0.05 V from that of the stack with no layer, for an unknown cause. So the zero of these shifts is unsure by about that much, and those from the blank were mostly more negative than the measured ones.", "threshold_shift_of_all_cells_V": {"mean": -0.833, "standard_error": 0.078, "cells": 128, "mean_from_the_stack_with_no_layer": -0.423}, "r2SCAN": {"vacuum_step_hafnia_less_silica_eV": -0.336, "slab_gap_eV": 3.849, "highest_filled_state_shares": {"O": 0.95, "Si": 0.0, "Hf": 0.04, "Pm": 0.0}, "lowest_empty_state_shares": {"O": 0.6, "Si": 0.13, "Hf": 0.06, "Pm": 0.21}, "threshold_shift_V": -1.407, "largest_force_left_eV_per_angstrom": 0.095, "dopants": {"Pm": {"effective_coordination_number": 5.16, "oxygen_bond_angstrom": 2.353, "share_of_its_oxygens_on_Si": 0.44, "share_of_its_oxygens_on_Hf": 0.53}}, "Si_O_Si_bridges": 40, "oxygens_on_one_Si": 16, "O_O_bonds": 0}, "structure_from_the_learned_potentials": {"cell_angstrom": [10.5, 10.5, 31.0], "elements": "O O O O Si O O Si Si Si O O Si O O O O Si Si O O O O O Si Si O Si O O O O O Si Si Si O Si Si Si Si O O O O O O Si O O O O O O O O O O Si Si Si O O Si O O Si O O O Si O O O O O Hf O O Hf O O O O Hf O O O O O O O Hf O Hf O Hf O O Hf O O Hf Hf Hf Hf O Hf Hf O O Hf O O Hf O O O O O O Hf Hf O Hf O O O O O Hf Hf Hf O O Hf O Hf O O Hf O O O O Pm Pm O Pm Pm O O Pm Pm O O Pm O O O O Pm Pm O O O O Pm Pm O O Pm O O", "tags": "101101000001100010010001011001010111111110001101100101011110111010010001211112222122122111112211122211121112211212122121211121121212222212211222111111111111111111111111111111", "positions_angstrom": [[2.309, 6.209, 10.432], [8.428, 9.501, 7.491], [1.264, 2.674, 9.644], [9.582, 7.157, 14.913], [6.46, 1.243, 6.014], [7.047, 7.959, 14.94], [7.334, 5.438, 5.731], [0.918, 10.482, 6.528], [5.293, 10.36, 8.259], [8.407, 6.592, 6.189], [3.147, 2.494, 6.097], [7.723, 5.61, 13.969], [3.767, 5.502, 14.08], [2.041, 4.934, 6.067], [6.105, 4.55, 7.981], [6.341, 0.931, 7.607], [5.251, 10.425, 9.83], [0.314, 2.493, 8.341], [7.405, 8.448, 8.186], [2.047, 9.586, 10.118], [0.814, 1.424, 7.251], [8.409, 8.034, 5.359], [5.873, 8.886, 7.797], [3.739, 5.743, 12.49], [0.693, 5.272, 6.935], [2.409, 7.48, 16.133], [5.7, 2.164, 12.287], [3.574, 0.929, 6.142], [9.287, 2.164, 8.734], [5.327, 2.814, 9.81], [3.861, 0.274, 7.618], [3.788, 10.236, 12.156], [2.281, 0.068, 5.63], [0.632, 9.316, 9.369], [8.49, 8.072, 15.702], [9.321, 6.066, 13.695], [5.29, 6.018, 14.49], [0.889, 6.277, 9.75], [9.162, 1.379, 10.168], [6.564, 6.801, 13.882], [2.906, 9.084, 11.439], [7.872, 6.982, 7.682], [10.147, 10.115, 5.58], [5.003, 0.852, 5.344], [1.314, 0.774, 14.437], [0.14, 7.766, 9.839], [0.218, 3.897, 7.6], [6.497, 2.628, 10.973], [1.627, 3.192, 12.265], [9.927, 5.966, 6.164], [1.153, 6.205, 8.163], [4.796, 5.442, 10.067], [7.592, 0.254, 5.354], [1.826, 8.488, 12.459], [3.555, 4.084, 8.108], [7.582, 1.347, 10.584], [10.259, 4.826, 13.817], [7.294, 4.016, 11.118], [0.661, 3.371, 11.012], [6.264, 4.364, 6.349], [3.788, 6.335, 11.003], [10.0, 10.431, 9.986], [0.115, 4.948, 10.453], [4.898, 4.13, 9.021], [9.857, 2.366, 11.303], [6.743, 2.852, 5.899], [3.355, 4.049, 6.482], [9.337, 6.935, 12.355], [0.94, 9.397, 7.732], [4.732, 4.597, 5.794], [8.635, 9.6, 5.881], [7.483, 8.358, 9.806], [4.585, 9.549, 23.84], [1.939, 6.646, 17.471], [5.352, 8.477, 19.302], [0.653, 2.679, 19.818], [2.166, 2.535, 21.349], [7.354, 0.803, 25.6], [2.056, 9.547, 23.634], [0.814, 2.55, 25.223], [7.354, 7.805, 25.612], [0.886, 0.438, 21.199], [7.354, 4.298, 25.606], [4.911, 4.303, 25.649], [2.418, 9.538, 21.449], [4.91, 7.797, 25.651], [4.589, 2.552, 23.835], [8.908, 0.873, 21.955], [3.523, 4.237, 22.007], [8.558, 4.223, 22.067], [6.16, 4.67, 21.032], [8.456, 8.077, 21.871], [6.059, 2.55, 25.229], [9.832, 9.549, 23.843], [3.555, 7.559, 18.752], [3.389, 2.681, 19.872], [10.025, 2.783, 18.2], [4.912, 0.802, 25.651], [7.305, 6.058, 23.651], [6.058, 9.549, 25.232], [4.598, 5.801, 19.134], [3.443, 7.745, 21.981], [7.402, 0.44, 15.001], [0.809, 6.05, 25.225], [9.62, 2.709, 21.346], [9.781, 9.572, 21.09], [0.776, 8.253, 21.63], [3.471, 7.8, 24.12], [6.053, 6.051, 25.232], [3.299, 0.896, 22.028], [10.191, 8.97, 19.141], [8.718, 7.801, 24.134], [5.833, 2.372, 19.099], [7.304, 9.551, 23.647], [4.489, 5.867, 21.163], [4.588, 6.052, 23.832], [10.166, 4.304, 25.653], [9.214, 4.485, 17.589], [2.107, 7.803, 25.598], [8.303, 2.186, 15.053], [9.834, 6.053, 23.839], [1.158, 6.107, 21.69], [8.66, 9.791, 17.998], [6.998, 10.446, 17.017], [3.474, 4.301, 24.117], [5.519, 0.118, 20.964], [3.677, 8.277, 16.829], [2.061, 2.552, 23.634], [2.358, 6.256, 20.154], [2.107, 4.297, 25.591], [6.468, 8.947, 20.934], [3.476, 0.8, 24.118], [8.722, 4.302, 24.132], [10.167, 0.801, 25.652], [9.836, 2.554, 23.839], [0.812, 9.547, 25.224], [0.786, 4.021, 21.874], [8.724, 0.801, 24.129], [2.107, 0.798, 25.588], [6.009, 7.127, 21.624], [7.835, 6.049, 21.397], [2.058, 6.056, 23.638], [10.165, 7.798, 25.656], [7.309, 2.556, 23.645], [7.927, 9.855, 19.843], [5.124, 0.326, 18.458], [6.281, 9.721, 11.621], [1.362, 8.598, 15.626], [10.074, 6.522, 18.563], [1.598, 0.189, 16.872], [8.451, 7.799, 17.27], [9.08, 9.589, 15.656], [6.252, 3.512, 14.74], [6.83, 4.422, 18.571], [8.555, 2.798, 19.687], [9.936, 6.067, 20.781], [0.133, 9.289, 13.61], [2.773, 9.294, 19.468], [4.063, 7.944, 11.005], [3.738, 3.921, 14.385], [2.76, 6.411, 14.942], [3.498, 1.733, 13.239], [7.891, 6.187, 10.698], [8.02, 10.191, 13.254], [1.051, 2.801, 16.794], [9.816, 0.864, 17.623], [3.44, 1.295, 17.187], [0.095, 2.777, 14.586], [3.397, 3.541, 17.767], [6.441, 7.297, 12.376], [7.793, 6.322, 19.468], [5.655, 2.36, 21.409], [5.61, 1.228, 14.728], [5.455, 4.012, 16.727]]}, "structure_after_r2SCAN": {"cell_angstrom": [10.5, 10.5, 31.0], "elements": "O O O O Si O O Si Si Si O O Si O O O O Si Si O O O O O Si Si O Si O O O O O Si Si Si O Si Si Si Si O O O O O O Si O O O O O O O O O O Si Si Si O O Si O O Si O O O Si O O O O O Hf O O Hf O O O O Hf O O O O O O O Hf O Hf O Hf O O Hf O O Hf Hf Hf Hf O Hf Hf O O Hf O O Hf O O O O O O Hf Hf O Hf O O O O O Hf Hf Hf O O Hf O Hf O O Hf O O O O Pm Pm O Pm Pm O O Pm Pm O O Pm O O O O Pm Pm O O O O Pm Pm O O Pm O O", "tags": "101101000001100010010001011001010111111110001101100101011110111010010001211112222122122111112211122211121112211212122121211121121212222212211222111111111111111111111111111111", "positions_angstrom": [[2.39, 6.216, 10.341], [8.428, 9.501, 7.491], [1.289, 2.626, 9.62], [9.682, 6.992, 14.605], [6.46, 1.243, 6.014], [7.109, 7.723, 14.73], [7.334, 5.438, 5.731], [0.918, 10.482, 6.528], [5.293, 10.36, 8.259], [8.407, 6.592, 6.189], [3.147, 2.494, 6.097], [7.798, 5.396, 13.738], [3.829, 5.277, 13.965], [2.041, 4.934, 6.067], [6.105, 4.55, 7.981], [6.341, 0.931, 7.607], [5.277, 10.43, 9.821], [0.314, 2.493, 8.341], [7.405, 8.448, 8.186], [2.107, 9.583, 10.104], [0.814, 1.424, 7.251], [8.409, 8.034, 5.359], [5.873, 8.886, 7.797], [3.743, 5.564, 12.386], [0.693, 5.272, 6.935], [2.448, 7.297, 15.917], [5.687, 2.361, 12.236], [3.574, 0.929, 6.142], [9.287, 2.164, 8.734], [5.316, 2.775, 9.742], [3.861, 0.274, 7.618], [3.902, 10.127, 12.147], [2.281, 0.068, 5.63], [0.673, 9.309, 9.376], [8.577, 7.881, 15.414], [9.394, 5.859, 13.423], [5.372, 5.775, 14.308], [0.93, 6.26, 9.76], [9.166, 1.363, 10.167], [6.624, 6.575, 13.688], [2.982, 9.029, 11.397], [7.872, 6.982, 7.682], [10.147, 10.115, 5.58], [5.003, 0.852, 5.344], [1.338, 0.566, 14.153], [0.198, 7.763, 9.837], [0.218, 3.897, 7.6], [6.513, 2.62, 10.881], [1.712, 3.015, 12.234], [9.927, 5.966, 6.164], [1.153, 6.205, 8.163], [4.874, 5.437, 10.036], [7.592, 0.254, 5.354], [1.919, 8.333, 12.356], [3.555, 4.084, 8.108], [7.583, 1.315, 10.585], [10.326, 4.618, 13.54], [7.367, 3.98, 10.91], [0.726, 3.315, 11.009], [6.264, 4.364, 6.349], [3.841, 6.292, 10.969], [10.032, 10.42, 9.976], [0.225, 4.89, 10.44], [4.898, 4.13, 9.021], [9.894, 2.332, 11.303], [6.743, 2.852, 5.899], [3.355, 4.049, 6.482], [9.346, 6.726, 12.083], [0.94, 9.397, 7.732], [4.732, 4.597, 5.794], [8.635, 9.6, 5.881], [7.478, 8.324, 9.794], [4.691, 9.265, 23.466], [1.855, 6.571, 17.252], [5.448, 8.211, 19.045], [0.674, 2.384, 19.482], [2.151, 2.184, 21.007], [7.46, 0.519, 25.226], [2.162, 9.263, 23.26], [0.92, 2.265, 24.848], [7.459, 7.521, 25.238], [0.997, 0.169, 20.86], [7.459, 4.014, 25.232], [5.016, 4.019, 25.275], [2.539, 9.254, 21.088], [5.016, 7.513, 25.277], [4.695, 2.267, 23.461], [9.014, 0.567, 21.602], [3.667, 3.938, 21.646], [8.664, 3.954, 21.69], [6.272, 4.338, 20.633], [8.566, 7.777, 21.538], [6.165, 2.266, 24.855], [9.938, 9.265, 23.469], [3.658, 7.272, 18.463], [3.417, 2.415, 19.587], [10.129, 2.521, 17.848], [5.018, 0.518, 25.277], [7.411, 5.774, 23.277], [6.163, 9.265, 24.858], [4.703, 5.479, 18.754], [3.618, 7.533, 21.608], [7.41, 0.298, 14.802], [0.914, 5.766, 24.851], [9.634, 2.406, 20.977], [9.894, 9.263, 20.792], [0.904, 7.963, 21.3], [3.576, 7.516, 23.746], [6.159, 5.766, 24.858], [3.416, 0.621, 21.662], [10.263, 8.656, 18.848], [8.824, 7.517, 23.76], [5.724, 2.137, 18.63], [7.409, 9.267, 23.273], [4.617, 5.565, 20.795], [4.694, 5.768, 23.458], [10.272, 4.019, 25.279], [9.336, 4.254, 17.301], [2.213, 7.519, 25.224], [8.4, 2.017, 14.741], [9.94, 5.769, 23.465], [1.236, 5.798, 21.333], [8.754, 9.527, 17.752], [7.052, 10.199, 16.786], [3.58, 4.017, 23.743], [5.636, -0.078, 20.56], [3.819, 7.94, 16.544], [2.166, 2.268, 23.26], [2.512, 5.994, 19.871], [2.213, 4.013, 25.217], [6.548, 8.716, 20.7], [3.581, 0.516, 23.743], [8.827, 4.018, 23.758], [10.273, 0.517, 25.278], [9.942, 2.269, 23.465], [0.918, 9.263, 24.85], [0.865, 3.732, 21.525], [8.83, 0.517, 23.755], [2.213, 0.514, 25.214], [6.135, 6.825, 21.255], [7.941, 5.766, 21.016], [2.163, 5.772, 23.264], [10.27, 7.514, 25.282], [7.415, 2.272, 23.271], [8.013, 9.552, 19.577], [5.19, -0.071, 18.177], [6.253, 9.47, 11.519], [1.487, 8.486, 15.378], [10.088, 6.291, 18.229], [1.652, 0.091, 16.507], [8.576, 7.572, 16.972], [9.127, 9.406, 15.348], [6.43, 3.363, 14.404], [7.058, 4.078, 18.296], [8.59, 2.474, 19.285], [10.041, 5.797, 20.39], [0.27, 9.109, 13.51], [2.926, 9.073, 19.115], [4.157, 7.896, 10.968], [3.854, 3.707, 14.312], [2.77, 6.168, 14.776], [3.641, 1.614, 13.199], [7.858, 6.118, 10.543], [7.853, 10.004, 13.05], [1.087, 2.46, 16.379], [9.953, 0.564, 17.366], [3.602, 0.944, 16.877], [0.137, 2.57, 14.288], [3.916, 3.102, 17.479], [6.46, 7.09, 12.187], [7.882, 6.029, 19.092], [5.444, 2.148, 20.951], [5.646, 1.123, 14.508], [5.844, 3.771, 16.427]]}, "notes_on_the_results": {"known_limit": "Where our DFT code holds a lanthanide's 4f shell in the core, it uses pslibrary's PAW files with an added f projector. That projector was set by agreement with VASP, so a repeat in VASP isn't wholly independent. "}, "run_times": ["melt and quench of 2 cells with the learned potential PET-MAD, 64 runs (174 atoms): 4,081 to 6,000 s each on 4 vCPUs (AMD EPYC).", "r²SCAN relaxation in our DFT code, 128 runs (174 atoms): 169 to 997 s each on 16 vCPUs (AMD EPYC, Intel Xeon).", "HSE06 single point in our DFT code, 4 runs (174 atoms): 548 to 1,548 s each on 16 vCPUs (AMD EPYC, Intel Xeon)."]}